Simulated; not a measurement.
{"step": "SiHN(C(CH3)(NCH(CH3)2))(CH(CH3)2)* → iPr-amd* + SiH*", "abbreviations": {"iPr-amd": "N,N'-diisopropylacetamidinate, C8H17N2"}, "face": "δ-Ni₂Si(100)", "about": "Part of a network of reactions for the thermal atomic layer deposition of Ni2Si on itself. The slab was cut from the crystal at rev-vdW-DF2's lattice (a = 5.016, b = 3.715, c = 7.040 Å), and is 6.9 Å thick, with its lowest 44% of atoms held and Ni outermost. In rev-vdW-DF2 it had the lowest surface energy, by only 1 to 3%, of 57 endings of 9 low-index faces that aren't polar, each in its smallest cell, at chemical potentials midway between those of the film's equilibria with its two neighbouring solids. In rev-vdW-DF2's tests of this slab with Cl, CO and an adatom, a finer k-mesh than the energies' moved an energy of adsorption by up to 0.007 eV (0.5%), a wider cell (where the site was the same) by 0.009 eV (0.7%), and more held layers by 0.07 eV (5.0%), where the percentages are of those energies' mean size. The film is taken to be this form of the crystal, though it may grow in another, or be amorphous.", "method": "Plane-wave PAW DFT in our DFT code. rev-vdW-DF2 made the structures and vibrations, from starts that learned potentials proposed, and r²SCAN+rVV10, optB88-vdW and RPBE are single points on those structures. optB88-vdW is close kin to rev-vdW-DF2, so their agreement shows little, and RPBE has no dispersion, so it binds large fragments too weakly. A star marks what is adsorbed. Each fragment is alone in its cell on a clean face, where a film that grows is crowded and rough. Energies are electronic, with no zero-point energy unless they say so. The slab is Ni72Si36, with its lowest 48 atoms held, in a cell of 1.57 nm² by 25 Å, with a dipole correction. Its k-mesh is 2×2 shifted for structures and 2×2 shifted for energies, which are extrapolated from a Gaussian smearing of 0.2 eV. Each energy had a search for lower electronic states. rev-vdW-DF2's also tested for a magnet, and the other methods have spin only where it found one. Wavenumbers are with the slab held still, so by the reduced mass the stretch of a bond to one of its atoms is too low, by up to about half where that atom is much the lighter. Reactants and products are each at their lowest found, and apart, from runs that aren't among those timed here. Atoms count as bonded within 1.22 times the sum of their covalent radii plus 0.1 Å, and hollows of different stacking aren't told apart.", "search": "The learned potential PET-MAD began 18 scans and 40 guesses with the bonds half made, and refined the lowest, which it also tried at 24 other places. Another learned potential climbed from 32 copies of the lowest tops. DFT tried 4 of the lowest paths, and a lower one may exist. Moves between sites and conformers are taken to be faster than the step. One calculator jumped between all these structures, which is the likely cause of any warning on its trajectory's energy.", "known_errors": ["Against 15 barriers of small molecules on Ru, Rh, Ir and NiAl, derived from measurements (three are those of functionals that match molecular beams, one of them RPBE), the mean absolute error was 0.41 eV (46% of the mean size) in rev-vdW-DF2, 0.50 (55%) in r²SCAN+rVV10, 0.35 (39%) in optB88-vdW and 0.16 (18%) in RPBE. On average rev-vdW-DF2 put the 7 from the gas 0.56 eV (77%) too low, the 5 splittings on the surface 0.29 eV (31%) too low and the 3 recombinations 0.28 eV (22%) too high. In rev-vdW-DF2, 29 differences between them of over 0.2 eV (0.87 on average) were 58% off, and 86% had the right sign. So rev-vdW-DF2 missed our pass mark (0.2 eV and 25%, with differences under 50% off and 85% right in sign). RPBE met it. Trends between faces are barely tested. No measured case had a halogen, a precursor or a large ligand, or was on Mo or a silicide.", "A random 162 steps were searched again on PET-MAD alone, about three times as hard and from another seed. In rev-vdW-DF2 its top was over 0.1 eV lower (about 14% of a typical barrier) in 24, and that much higher in 11. Only 10 of the lower ones were converged saddles that lead to the products, and those were at most 0.5 eV lower.", "As a test of the program alone, VASP made r²SCAN+rVV10 single points on the same structures for 1099 steps of smaller fragments without spin. Its barriers differed from our DFT code's by a mean 0.004 eV (0.6% of their mean size), and by at most 0.03."], "outcome": "The top is a saddle that was converged on DFT's forces, with a negative curvature along its mode. DFT relaxations from its two sides gave the structures before and after it. Those could stop at 0.05 eV/Å, so either may be a shelf and no true minimum.", "top_above_the_reactants_eV": {"rev-vdW-DF2": 0.88, "r²SCAN+rVV10": 1.13, "optB88-vdW": 0.77, "RPBE": 1.07, "range": "0.36 eV, 37% of their mean size (0.36 eV without RPBE)"}, "reaction_energy_eV": {"rev-vdW-DF2": 0.12, "r²SCAN+rVV10": 0.26, "optB88-vdW": -0.02, "RPBE": 0.12, "range": "0.28 eV, 215% of their mean size (0.28 eV without RPBE)", "signs": "too near zero to tell"}, "rates": {"about": "By transition-state theory, at kT/h over the highest in free energy of the top and the two sides, with no tunnelling, diffusion or count of equivalent paths. Where two fragments meet, a constant is per site, and is to be multiplied by both coverages. The adsorbate's atoms vibrate harmonically on a rigid slab, with imaginary modes and those under 50 cm⁻¹ raised to that, which understates the entropy of what is loosely bound.", "°C": [200, 300, 400], "forward": {"rev-vdW-DF2_zero_point_change_to_the_top_eV": -0.04, "rev-vdW-DF2_prefactor_over_the_top_at_300_°C_per_s": "5.9e+12", "log10_rate_constant_per_s": {"rev-vdW-DF2": [3.8, 5.4, 6.6], "r²SCAN+rVV10": [1.2, 3.2, 4.7], "optB88-vdW": [5.0, 6.4, 7.4], "RPBE": [1.8, 3.7, 5.1], "range": [3.8, 3.2, 2.7], "range_without_RPBE": [3.8, 3.2, 2.7]}}, "backward": {"rev-vdW-DF2_zero_point_change_to_the_top_eV": -0.02, "rev-vdW-DF2_prefactor_over_the_top_at_300_°C_per_s": "2.8e+12", "log10_rate_constant_per_s": {"rev-vdW-DF2": [4.5, 5.9, 6.9], "r²SCAN+rVV10": [3.4, 5.0, 6.1], "optB88-vdW": [4.3, 5.7, 6.7], "RPBE": [2.5, 4.2, 5.5], "range": [2.0, 1.7, 1.4], "range_without_RPBE": [1.1, 0.9, 0.8]}}}, "in_rev-vdW-DF2": {"apart": {"SiHN(C(CH3)(NCH(CH3)2))(CH(CH3)2)*": "N to 1 Ni; H to 1 Ni (×2); Si to 3 Ni and 2 Si", "iPr-amd*": "N to 1 Ni; N to 1 Ni and 1 Si", "SiH*": "Si to 4 Ni and 3 Si"}, "along_the_path": {"before": {"eV_against_the_top_on_the_structures_mesh": -0.74, "parting_N17–Si18_Å": 1.83, "bonded": "N to 1 Ni; H to 1 Ni; Si to 3 Ni and 1 Si"}, "top": {"eV_against_the_top_on_the_structures_mesh": 0.0, "parting_N17–Si18_Å": 2.71, "bonded": "N to 1 Ni (×2); H to 1 Ni; Si to 3 Ni and 1 Si"}, "after": {"eV_against_the_top_on_the_structures_mesh": -0.24, "parting_N17–Si18_Å": 3.8, "bonded": "N to 1 Ni (×2); H to 1 Ni; Si to 3 Ni and 2 Si"}}, "at_the_top": {"bonds_to_the_slab_Å": {"N6–Ni(s)": [1.95], "H14–Ni(s)": [1.81], "N17–Ni(s)": [2.01], "Si18–Ni(s)": [2.17, 2.21, 2.53], "Si18–Si(s)": [2.66]}, "own_bonds_Å": {"C1–C5": 1.51, "C5–N6": 1.33, "N6–C7": 1.47, "C7–C9": 1.53, "C7–C13": 1.54, "C5–N17": 1.36, "Si18–H19": 1.52, "N17–C20": 1.49, "C20–C22": 1.54, "C20–C26": 1.53}, "bader_charge_e": 0.17, "bader_charges_e": {"C1": 0.02, "C5": 0.98, "N6": -1.09, "C7": 0.36, "C9": 0.02, "C13": -0.01, "N17": -1.08, "Si18": 1.17, "C20": 0.33, "C22": 0.01, "C26": 0.02}, "work_function_eV": {"clean": 4.96, "with_it": 3.97}, "d_band_centre_of_the_bonded_atoms_when_clean_eV": -1.51, "largest_move_of_a_slab_atom_Å": 0.52, "wavenumbers_cm-1": "124i 48 64 78 84 112 130 135 151 157 186 197 219 232 249 264 271 297 325 344 370 400 415 438 464 481 486 516 562 621 672 760 815 855 879 899 910 929 933 989 1001 1030 1069 1093 1108 1129 1148 1168 1271 1289 1294 1301 1331 1345 1348 1353 1364 1389 1401 1418 1424 1429 1434 1437 1439 1449 1453 1458 1474 1997 2607 2865 2930 2940 2941 2942 2953 2969 2994 2998 3003 3003 3011 3013 3020 3027 3126", "structure_Å": "C1 0.00 0.00 3.91; H2 -0.90 0.63 4.01; H3 -0.07 -0.79 4.67; H4 0.87 0.62 4.13; C5 0.07 -0.58 2.52; N6 -0.95 -1.29 2.03; C7 -2.16 -1.47 2.84; H8 -1.88 -1.39 3.90; C9 -2.77 -2.85 2.66; H10 -3.62 -2.98 3.35; H11 -2.03 -3.64 2.86; H12 -3.15 -2.99 1.63; C13 -3.20 -0.36 2.57; H14 -3.82 -0.65 1.67; H15 -2.75 0.63 2.46; H16 -3.95 -0.32 3.38; N17 1.17 -0.42 1.73; Si18 0.97 -3.06 1.14; H19 0.71 -3.42 2.58; C20 2.50 -0.07 2.27; H21 3.16 -0.20 1.38; C22 2.68 1.39 2.73; H23 2.50 1.53 3.80; H24 3.72 1.71 2.53; H25 2.02 2.08 2.17; C26 3.02 -1.06 3.31; H27 4.06 -0.80 3.57; H28 2.44 -1.05 4.24; H29 3.03 -2.08 2.91; Ni(s) -0.71 -1.96 0.21; Ni(s) -3.63 0.05 0.01; Ni(s) 0.87 0.12 -0.19; Ni(s) 0.46 -3.69 -1.26; Si(s) 1.81 -1.79 -1.04; Ni(s) 2.62 -3.85 -0.03"}}, "notes": ["Whatever has over nine atoms other than H is in a wider cell than the rest. Each energy is taken against its own cell's clean slab."], "run_times": ["a search for a fragment's poses with the learned potential PET-MAD (137 atoms): 1,745 s on 16 vCPUs (AMD EPYC).", "a search for a step's saddles with the learned potential PET-MAD (137 atoms): 1,523 s on 16 vCPUs (AMD EPYC).", "rev-vdW-DF2 search for a saddle and its ends in our DFT code, with the learned potential PET-MAD choosing the steps, 2 runs (137 atoms): 604 to 1,696 s each on 16 vCPUs (AMD EPYC).", "rev-vdW-DF2 relaxation of a slab in our DFT code (108 atoms): 70 s on 16 vCPUs (AMD EPYC).", "rev-vdW-DF2 single point on a slab in our DFT code, with a search for lower electronic states, 3 runs (108 to 137 atoms): 65 to 1,757 s each on 16 vCPUs (AMD EPYC, Intel Xeon).", "r²SCAN+rVV10 single point on a slab in our DFT code, with a search for lower electronic states, 2 runs (108 to 137 atoms): 226 to 272 s each on 16 vCPUs (AMD EPYC).", "optB88-vdW single point on a slab in our DFT code, with a search for lower electronic states, 2 runs (108 to 137 atoms): 76 to 201 s each on 16 vCPUs (AMD EPYC, Intel Xeon).", "RPBE single point on a slab in our DFT code, with a search for lower electronic states, 2 runs (108 to 137 atoms): 47 to 70 s each on 16 vCPUs (AMD EPYC).", "searches for saddles and their ends with a learned potential, and not DFT (137 atoms): 50 s on one shared H100.", "rev-vdW-DF2 force constants of an adsorbate by finite differences in our DFT code, 5 runs (137 atoms): 956 to 2,177 s each on 16 vCPUs (AMD EPYC, Intel Xeon)."]}